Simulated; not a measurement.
{"series": "abstraction by a radical, as the crystal changes (reaction: H(g) + NH₂* → NH* + H₂(g); face: (001)-2×1; cover of the other sites: H; other atom's group: H)", "what_changes": "the crystal", "about": "These values are gathered from the members' own records, and the series may have further members that aren't given here. A pair of members is compared in the methods that have both. The methods disagree on it if two put it in opposite orders, each by more than any stated margin, and it's otherwise too close to tell if one is within that margin. Signs are counted likewise. A percentage is null where the mean size is within the margin. Agreement between methods doesn't show that they're right.", "quantities": [{"quantity": "the barrier from the lowest earlier minimum on the surface to the saddle, in eV", "methods_and_checks": [{"for": ["3C-SiC, at a surface Si atom"], "about": "Plane-wave PAW DFT on slabs in the DFT code, with no zero-point terms. A learned potential proposed the structures, r²SCAN+rVV10 converged them, and any other method is a single point on those. This sort of step missed our check against measurements. Against 3 measured activation energies for an H atom to take hydrogen from silicon or diamond, with zero-point terms added and the lowest of our mechanisms for each, r²SCAN+rVV10 was off by 0.15 eV on average (131% of their mean size), and too low in each. Most of that error is diamond's, as silicon has almost no barrier. RPBE has no dispersion term, so can put a state that dispersion binds, as it does a large adsorbed molecule, far too high. The methods' agreement is therefore also counted without it."}, {"for": ["diamond, at a surface C atom"], "about": "Plane-wave PAW DFT on slabs in the DFT code, with no zero-point terms. A learned potential proposed the structures, r²SCAN+rVV10 converged them, and any other method is a single point on those. This sort of step missed our check against measurements. Against 3 measured activation energies for an H atom to take hydrogen from silicon or diamond, with zero-point terms added and the lowest of our mechanisms for each, r²SCAN+rVV10 was off by 0.15 eV on average (131% of their mean size), and too low in each. Most of that error is diamond's, as silicon has almost no barrier. RPBE has no dispersion term, so can put a state that dispersion binds, as it does a large adsorbed molecule, far too high. The methods' agreement is therefore also counted without it. A value “on a cluster” is a hybrid's on the slab, corrected to the named method on a cluster that is cut from it, and so isn't independent of that hybrid's."}], "members": [{"member": "3C-SiC, at a surface Si atom", "note": "Its own record lists a doubt. It counts from the gas bound at another site.", "r²SCAN+rVV10": 1.09, "HSE06-D3(BJ)": 1.2, "rev-vdW-DF2": 0.98, "RPBE": 0.92}, {"member": "diamond, at a surface C atom", "r²SCAN+rVV10": 0.17, "CCSD(T) on a cluster": 0.48, "HSE06-D3(BJ)": 0.31, "rev-vdW-DF2": 0.1, "RPBE": 0.1, "ωB97M-V": 0.4}], "agreement": {"margin": 0.03, "all methods but RPBE and CCSD(T) on a cluster": {"on_each_member's_sign": {"agree": 2, "disagree": 0}, "on_each_pair's_order": {"agree": 1, "disagree": 0}}, "all methods": {"on_each_member's_sign": {"agree": 2, "disagree": 0}, "on_each_pair's_order": {"agree": 1, "disagree": 0}}, "HSE06-D3(BJ) against r²SCAN+rVV10": {"on_each_member's_sign": {"agree": 2, "disagree": 0}, "on_each_pair's_order": {"agree": 1, "disagree": 0}, "mean_difference": 0.125, "mean_absolute_difference_as_percent_of_the_mean_size": 19.8, "mean_absolute_difference_in_changes_between_members_as_percent_of_their_mean_size": 3.3}, "rev-vdW-DF2 against r²SCAN+rVV10": {"on_each_member's_sign": {"agree": 2, "disagree": 0}, "on_each_pair's_order": {"agree": 1, "disagree": 0}, "mean_difference": -0.09, "mean_absolute_difference_as_percent_of_the_mean_size": 14.3, "mean_absolute_difference_in_changes_between_members_as_percent_of_their_mean_size": 4.3}, "RPBE against r²SCAN+rVV10": {"on_each_member's_sign": {"agree": 2, "disagree": 0}, "on_each_pair's_order": {"agree": 1, "disagree": 0}, "mean_difference": -0.12, "mean_absolute_difference_as_percent_of_the_mean_size": 19.0, "mean_absolute_difference_in_changes_between_members_as_percent_of_their_mean_size": 10.9}}}, {"quantity": "the largest rise on the whole way from the reactants to the products, any desorption included, in eV", "methods_and_checks": [{"for": ["3C-SiC, at a surface Si atom"], "about": "Plane-wave PAW DFT on slabs in the DFT code, with no zero-point terms. A learned potential proposed the structures, r²SCAN+rVV10 converged them, and any other method is a single point on those. This sort of step missed our check against measurements. Against 3 measured activation energies for an H atom to take hydrogen from silicon or diamond, with zero-point terms added and the lowest of our mechanisms for each, r²SCAN+rVV10 was off by 0.15 eV on average (131% of their mean size), and too low in each. Most of that error is diamond's, as silicon has almost no barrier. RPBE has no dispersion term, so can put a state that dispersion binds, as it does a large adsorbed molecule, far too high. The methods' agreement is therefore also counted without it."}, {"for": ["diamond, at a surface C atom"], "about": "Plane-wave PAW DFT on slabs in the DFT code, with no zero-point terms. A learned potential proposed the structures, r²SCAN+rVV10 converged them, and any other method is a single point on those. This sort of step missed our check against measurements. Against 3 measured activation energies for an H atom to take hydrogen from silicon or diamond, with zero-point terms added and the lowest of our mechanisms for each, r²SCAN+rVV10 was off by 0.15 eV on average (131% of their mean size), and too low in each. Most of that error is diamond's, as silicon has almost no barrier. RPBE has no dispersion term, so can put a state that dispersion binds, as it does a large adsorbed molecule, far too high. The methods' agreement is therefore also counted without it. A value “on a cluster” is a hybrid's on the slab, corrected to the named method on a cluster that is cut from it, and so isn't independent of that hybrid's."}], "members": [{"member": "3C-SiC, at a surface Si atom", "note": "Its own record lists a doubt. It counts from the gas bound at another site.", "r²SCAN+rVV10": 1.09, "HSE06-D3(BJ)": 1.2, "rev-vdW-DF2": 0.98, "RPBE": 0.92}, {"member": "diamond, at a surface C atom", "r²SCAN+rVV10": 0.17, "CCSD(T) on a cluster": 0.49, "HSE06-D3(BJ)": 0.31, "rev-vdW-DF2": 0.1, "RPBE": 0.17, "ωB97M-V": 0.45}], "agreement": {"margin": 0.03, "all methods but RPBE and CCSD(T) on a cluster": {"on_each_member's_sign": {"agree": 2, "disagree": 0}, "on_each_pair's_order": {"agree": 1, "disagree": 0}}, "all methods": {"on_each_member's_sign": {"agree": 2, "disagree": 0}, "on_each_pair's_order": {"agree": 1, "disagree": 0}}, "HSE06-D3(BJ) against r²SCAN+rVV10": {"on_each_member's_sign": {"agree": 2, "disagree": 0}, "on_each_pair's_order": {"agree": 1, "disagree": 0}, "mean_difference": 0.125, "mean_absolute_difference_as_percent_of_the_mean_size": 19.8, "mean_absolute_difference_in_changes_between_members_as_percent_of_their_mean_size": 3.3}, "rev-vdW-DF2 against r²SCAN+rVV10": {"on_each_member's_sign": {"agree": 2, "disagree": 0}, "on_each_pair's_order": {"agree": 1, "disagree": 0}, "mean_difference": -0.09, "mean_absolute_difference_as_percent_of_the_mean_size": 14.3, "mean_absolute_difference_in_changes_between_members_as_percent_of_their_mean_size": 4.3}, "RPBE against r²SCAN+rVV10": {"on_each_member's_sign": {"agree": 2, "disagree": 0}, "on_each_pair's_order": {"agree": 1, "disagree": 0}, "mean_difference": -0.085, "mean_absolute_difference_as_percent_of_the_mean_size": 13.5, "mean_absolute_difference_in_changes_between_members_as_percent_of_their_mean_size": 18.5}}}, {"quantity": "the saddle's energy from the gas, in eV", "methods_and_checks": [{"for": ["3C-SiC, at a surface Si atom"], "about": "Plane-wave PAW DFT on slabs in the DFT code, with no zero-point terms. A learned potential proposed the structures, r²SCAN+rVV10 converged them, and any other method is a single point on those. This sort of step missed our check against measurements. Against 3 measured activation energies for an H atom to take hydrogen from silicon or diamond, with zero-point terms added and the lowest of our mechanisms for each, r²SCAN+rVV10 was off by 0.15 eV on average (131% of their mean size), and too low in each. Most of that error is diamond's, as silicon has almost no barrier. RPBE has no dispersion term, so can put a state that dispersion binds, as it does a large adsorbed molecule, far too high. The methods' agreement is therefore also counted without it."}, {"for": ["diamond, at a surface C atom"], "about": "Plane-wave PAW DFT on slabs in the DFT code, with no zero-point terms. A learned potential proposed the structures, r²SCAN+rVV10 converged them, and any other method is a single point on those. This sort of step missed our check against measurements. Against 3 measured activation energies for an H atom to take hydrogen from silicon or diamond, with zero-point terms added and the lowest of our mechanisms for each, r²SCAN+rVV10 was off by 0.15 eV on average (131% of their mean size), and too low in each. Most of that error is diamond's, as silicon has almost no barrier. RPBE has no dispersion term, so can put a state that dispersion binds, as it does a large adsorbed molecule, far too high. The methods' agreement is therefore also counted without it. A value “on a cluster” is a hybrid's on the slab, corrected to the named method on a cluster that is cut from it, and so isn't independent of that hybrid's."}], "members": [{"member": "3C-SiC, at a surface Si atom", "note": "Its own record lists a doubt.", "r²SCAN+rVV10": 0.26, "HSE06-D3(BJ)": 0.48, "rev-vdW-DF2": 0.11, "RPBE": 0.28}, {"member": "diamond, at a surface C atom", "r²SCAN+rVV10": 0.07, "CCSD(T) on a cluster": 0.49, "HSE06-D3(BJ)": 0.29, "rev-vdW-DF2": -0.04, "RPBE": 0.17, "ωB97M-V": 0.45}], "agreement": {"margin": 0.03, "all methods but RPBE and CCSD(T) on a cluster": {"on_each_member's_sign": {"agree": 1, "disagree": 1}, "on_each_pair's_order": {"agree": 1, "disagree": 0}}, "all methods": {"on_each_member's_sign": {"agree": 1, "disagree": 1}, "on_each_pair's_order": {"agree": 1, "disagree": 0}}, "HSE06-D3(BJ) against r²SCAN+rVV10": {"on_each_member's_sign": {"agree": 2, "disagree": 0}, "on_each_pair's_order": {"agree": 1, "disagree": 0}, "mean_difference": 0.22, "mean_absolute_difference_as_percent_of_the_mean_size": 133.3, "mean_absolute_difference_in_changes_between_members_as_percent_of_their_mean_size": 0.0}, "rev-vdW-DF2 against r²SCAN+rVV10": {"on_each_member's_sign": {"agree": 1, "disagree": 1}, "on_each_pair's_order": {"agree": 1, "disagree": 0}, "mean_difference": -0.13, "mean_absolute_difference_as_percent_of_the_mean_size": 78.8, "mean_absolute_difference_in_changes_between_members_as_percent_of_their_mean_size": 21.1}, "RPBE against r²SCAN+rVV10": {"on_each_member's_sign": {"agree": 2, "disagree": 0}, "on_each_pair's_order": {"agree": 1, "disagree": 0}, "mean_difference": 0.06, "mean_absolute_difference_as_percent_of_the_mean_size": 36.4, "mean_absolute_difference_in_changes_between_members_as_percent_of_their_mean_size": 42.1}}}, {"quantity": "the adsorption energy, in eV", "methods_and_checks": [{"for": ["3C-SiC, at a surface Si atom"], "about": "Plane-wave PAW DFT on slabs in the DFT code, with no zero-point terms. A learned potential proposed the structures, r²SCAN+rVV10 converged them, and any other method is a single point on those. This sort of step missed our check against measurements. Against 3 measured activation energies for an H atom to take hydrogen from silicon or diamond, with zero-point terms added and the lowest of our mechanisms for each, r²SCAN+rVV10 was off by 0.15 eV on average (131% of their mean size), and too low in each. Most of that error is diamond's, as silicon has almost no barrier. RPBE has no dispersion term, so can put a state that dispersion binds, as it does a large adsorbed molecule, far too high. The methods' agreement is therefore also counted without it."}, {"for": ["diamond, at a surface C atom"], "about": "Plane-wave PAW DFT on slabs in the DFT code, with no zero-point terms. A learned potential proposed the structures, r²SCAN+rVV10 converged them, and any other method is a single point on those. This sort of step missed our check against measurements. Against 3 measured activation energies for an H atom to take hydrogen from silicon or diamond, with zero-point terms added and the lowest of our mechanisms for each, r²SCAN+rVV10 was off by 0.15 eV on average (131% of their mean size), and too low in each. Most of that error is diamond's, as silicon has almost no barrier. RPBE has no dispersion term, so can put a state that dispersion binds, as it does a large adsorbed molecule, far too high. The methods' agreement is therefore also counted without it. A value “on a cluster” is a hybrid's on the slab, corrected to the named method on a cluster that is cut from it, and so isn't independent of that hybrid's."}], "members": [{"member": "3C-SiC, at a surface Si atom", "note": "Its own record lists a doubt. In its adsorbed state the surface is already a radical, so the gas has begun to react.", "r²SCAN+rVV10": -0.83, "HSE06-D3(BJ)": -0.72, "rev-vdW-DF2": -0.87, "RPBE": -0.64}, {"member": "diamond, at a surface C atom", "r²SCAN+rVV10": -0.11, "CCSD(T) on a cluster": 0.01, "HSE06-D3(BJ)": -0.01, "rev-vdW-DF2": -0.13, "RPBE": 0.07, "ωB97M-V": 0.05}], "agreement": {"margin": 0.03, "all methods but RPBE and CCSD(T) on a cluster": {"on_each_member's_sign": {"agree": 1, "disagree": 1}, "on_each_pair's_order": {"agree": 1, "disagree": 0}}, "all methods": {"on_each_member's_sign": {"agree": 1, "disagree": 1}, "on_each_pair's_order": {"agree": 1, "disagree": 0}}, "HSE06-D3(BJ) against r²SCAN+rVV10": {"on_each_member's_sign": {"agree": 1, "disagree": 0, "too_close_to_tell": 1}, "on_each_pair's_order": {"agree": 1, "disagree": 0}, "mean_difference": 0.105, "mean_absolute_difference_as_percent_of_the_mean_size": 22.3, "mean_absolute_difference_in_changes_between_members_as_percent_of_their_mean_size": 1.4}, "rev-vdW-DF2 against r²SCAN+rVV10": {"on_each_member's_sign": {"agree": 2, "disagree": 0}, "on_each_pair's_order": {"agree": 1, "disagree": 0}, "mean_difference": -0.03, "mean_absolute_difference_as_percent_of_the_mean_size": 6.4, "mean_absolute_difference_in_changes_between_members_as_percent_of_their_mean_size": 2.8}, "RPBE against r²SCAN+rVV10": {"on_each_member's_sign": {"agree": 1, "disagree": 1}, "on_each_pair's_order": {"agree": 1, "disagree": 0}, "mean_difference": 0.185, "mean_absolute_difference_as_percent_of_the_mean_size": 39.4, "mean_absolute_difference_in_changes_between_members_as_percent_of_their_mean_size": 1.4}}}, {"quantity": "the reaction energy, in eV", "methods_and_checks": [{"for": ["3C-SiC, at a surface Si atom"], "about": "Plane-wave PAW DFT on slabs in the DFT code, with no zero-point terms. A learned potential proposed the structures, r²SCAN+rVV10 converged them, and any other method is a single point on those. This sort of step missed our check against measurements. Against 3 measured activation energies for an H atom to take hydrogen from silicon or diamond, with zero-point terms added and the lowest of our mechanisms for each, r²SCAN+rVV10 was off by 0.15 eV on average (131% of their mean size), and too low in each. Most of that error is diamond's, as silicon has almost no barrier. RPBE has no dispersion term, so can put a state that dispersion binds, as it does a large adsorbed molecule, far too high. The methods' agreement is therefore also counted without it."}, {"for": ["diamond, at a surface C atom"], "about": "Plane-wave PAW DFT on slabs in the DFT code, with no zero-point terms. A learned potential proposed the structures, r²SCAN+rVV10 converged them, and any other method is a single point on those. This sort of step missed our check against measurements. Against 3 measured activation energies for an H atom to take hydrogen from silicon or diamond, with zero-point terms added and the lowest of our mechanisms for each, r²SCAN+rVV10 was off by 0.15 eV on average (131% of their mean size), and too low in each. Most of that error is diamond's, as silicon has almost no barrier. RPBE has no dispersion term, so can put a state that dispersion binds, as it does a large adsorbed molecule, far too high. The methods' agreement is therefore also counted without it. A value “on a cluster” is a hybrid's on the slab, corrected to the named method on a cluster that is cut from it, and so isn't independent of that hybrid's."}], "members": [{"member": "3C-SiC, at a surface Si atom", "note": "Its own record lists a doubt.", "r²SCAN+rVV10": -0.19, "HSE06-D3(BJ)": 0.09, "rev-vdW-DF2": -0.35, "RPBE": -0.35}, {"member": "diamond, at a surface C atom", "r²SCAN+rVV10": -0.38, "CCSD(T) on a cluster": -0.16, "HSE06-D3(BJ)": -0.15, "rev-vdW-DF2": -0.43, "RPBE": -0.46, "ωB97M-V": -0.15}], "agreement": {"margin": 0.03, "all methods but RPBE and CCSD(T) on a cluster": {"on_each_member's_sign": {"agree": 1, "disagree": 1}, "on_each_pair's_order": {"agree": 1, "disagree": 0}}, "all methods": {"on_each_member's_sign": {"agree": 1, "disagree": 1}, "on_each_pair's_order": {"agree": 1, "disagree": 0}}, "HSE06-D3(BJ) against r²SCAN+rVV10": {"on_each_member's_sign": {"agree": 1, "disagree": 1}, "on_each_pair's_order": {"agree": 1, "disagree": 0}, "mean_difference": 0.255, "mean_absolute_difference_as_percent_of_the_mean_size": 89.5, "mean_absolute_difference_in_changes_between_members_as_percent_of_their_mean_size": 26.3}, "rev-vdW-DF2 against r²SCAN+rVV10": {"on_each_member's_sign": {"agree": 2, "disagree": 0}, "on_each_pair's_order": {"agree": 1, "disagree": 0}, "mean_difference": -0.105, "mean_absolute_difference_as_percent_of_the_mean_size": 36.8, "mean_absolute_difference_in_changes_between_members_as_percent_of_their_mean_size": 57.9}, "RPBE against r²SCAN+rVV10": {"on_each_member's_sign": {"agree": 2, "disagree": 0}, "on_each_pair's_order": {"agree": 1, "disagree": 0}, "mean_difference": -0.12, "mean_absolute_difference_as_percent_of_the_mean_size": 42.1, "mean_absolute_difference_in_changes_between_members_as_percent_of_their_mean_size": 42.1}}}]}